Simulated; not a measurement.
{"formula": "SrMoN3", "space_group": "P1", "property": "lattice thermal conductivity", "of": {"temperature_K": 600}, "method": {"name": "the phonons' Boltzmann equation with three-phonon, four-phonon and isotope scattering, and wave-like tunnelling between branches, on forces from r²SCAN", "program": "The DFT code, phono3py 4.13 and FourPhonon 1.3, with our own scripts for the force constants", "known_error": "In our test of r²SCAN near 300 K on 44 crystals that are bonded in three dimensions, it lay typically 13% above single crystals' measured values and 50% above polycrystals', and one in ten was off by a factor of 2."}, "notes": ["The crystal is taken as perfectly ordered, and any mixing of its elements on one kind of site, as in a solid solution, would usually lower the conductivity, and greatly if their masses differ widely.", "The conductivity is a mean over directions, for the perfect lattice as it is at 0 K, whether or not that survives to this temperature.", "The force constants were fitted to the forces in 296 randomly displaced supercells, with Born charges found by perturbation theory with r²SCAN.", "The strongest bonds set the cubic forces' share, which says little of a loosely held atom.", "The carriers' medians are weighted by the heat that each mode carries, and that of the free path needn't be the product of the other two. These medians follow whichever modes still carry the heat, so more scattering can raise them.", "Branches are counted from the lowest at each wavevector.", "The phonons' mesh has 945 wavevectors, and a listed mode's share of the heat is that of all its equivalent wavevectors together. The modes nearest Γ also stand for the longer waves that the mesh misses, so their shares, and those of the lowest frequencies, depend on the mesh.", "Tunnelling between branches is in the conductivity, and is left out of the shares of the heat and of the medians.", "An element's sites are numbered in the order in which the structure lists them.", "Wavevectors q are in the reciprocal axes of the conventional cell."], "caution": "The crystal's structure or ground state is in some doubt; see the notes after the results.", "structure": {"cell": {"a": 3.665, "b": 6.319, "c": 6.616, "alpha": 109.94, "beta": 96.42, "gamma": 90.7}, "sites": [["Sr", "1a", 0, 0, 0], ["Sr", "1a", 0.0637, 0.5366, 0.4672], ["Mo", "1a", 0.4763, 0.5125, 0.984], ["Mo", "1a", 0.5392, 0.037, 0.4802], ["N", "1a", 0.0642, 0.1056, 0.4229], ["N", "1a", 0.5127, 0.337, 0.1422], ["N", "1a", 0.5221, 0.8096, 0.1673], ["N", "1a", 0.5531, 0.8701, 0.6455], ["N", "1a", 0.6517, 0.3822, 0.6819], ["N", "1a", 0.9462, 0.4907, 0.8427]], "relaxed_in": "r²SCAN", "starting_structure": "a calculated one from the Alexandria database"}, "values": {"conductivity_W_per_m_K": 2.6, "conductivity_by_axis_W_per_m_K": {"a": 3.2, "b": 2.2, "c": 2.1}, "principal_conductivities_W_per_m_K": [1.9, 2.6, 3.4], "isotopically_pure_conductivity_W_per_m_K": 2.6, "conductivity_in_100_nm_grains_W_per_m_K": 2.2, "conductivity_by_axis_within_one_100_nm_grain_W_per_m_K": {"a": 2.7, "b": 1.8, "c": 1.7}, "frequency_below_which_heat_is_carried_in_100_nm_grains_cm-1": {"50%": 74, "90%": 205}, "percent_of_heat_by_the_lowest_three_branches_in_100_nm_grains": 65, "lattice_thermal_diffusivity_mm2_per_s": 1.0, "isochoric_heat_capacity_MJ_per_m3_K": 2.64, "heat_carriers": {"median_free_path_nm": 13, "median_speed_km_per_s": 3.0, "median_lifetime_ps": 4.3, "percent_of_heat_capacity_that_carries_half_the_heat": 0.86}, "frequency_below_which_heat_is_carried_cm-1": {"50%": 62, "90%": 184}, "percent_of_heat_by_frequency_cm-1": {"0 to 50": 37, "50 to 100": 34, "100 to 150": 13, "150 to 200": 7, "200 to 250": 1, "250 to 300": 1, "300 to 350": 1, "350 to 400": 1, "over 400": 5}, "percent_of_heat_by_branch": {"1": 24, "2": 26, "3": 22, "4": 4, "5": 3, "6": 3, "7 to 30": 17}, "modes_that_carry_the_most_heat": [{"branch": 3, "at": "q = (1/15, 0, 0)", "equivalent_wavevectors": 2, "frequency_cm-1": 41, "speed_km_per_s": 6.4, "lifetime_ps": 18, "percent_of_heat": 3.4}, {"branch": 3, "at": "q = (0, 1/9, 0)", "equivalent_wavevectors": 2, "frequency_cm-1": 39, "speed_km_per_s": 6.2, "lifetime_ps": 14, "percent_of_heat": 2.5}, {"branch": 3, "at": "q = (0, 1/9, −1/7)", "equivalent_wavevectors": 2, "frequency_cm-1": 41, "speed_km_per_s": 5.1, "lifetime_ps": 16, "percent_of_heat": 2.2}, {"branch": 1, "at": "q = (0, 1/9, 0)", "equivalent_wavevectors": 2, "frequency_cm-1": 16, "speed_km_per_s": 3.5, "lifetime_ps": 38, "percent_of_heat": 2.0}, {"branch": 3, "at": "q = (0, 0, 1/7)", "equivalent_wavevectors": 2, "frequency_cm-1": 50, "speed_km_per_s": 6.3, "lifetime_ps": 7.6, "percent_of_heat": 1.6}, {"branch": 2, "at": "q = (1/15, 0, 0)", "equivalent_wavevectors": 2, "frequency_cm-1": 24, "speed_km_per_s": 3.5, "lifetime_ps": 28, "percent_of_heat": 1.5}, {"branch": 2, "at": "q = (0, 0, 1/7)", "equivalent_wavevectors": 2, "frequency_cm-1": 27, "speed_km_per_s": 3.5, "lifetime_ps": 21, "percent_of_heat": 1.4}, {"branch": 2, "at": "q = (1/15, 0, −1/7)", "equivalent_wavevectors": 2, "frequency_cm-1": 36, "speed_km_per_s": 3.8, "lifetime_ps": 16, "percent_of_heat": 1.1}], "heat_capacity_weighted_anharmonic_linewidth_percent_of_frequency": 3.6, "cubic_forces_at_classical_thermal_displacements_percent_of_harmonic": 21, "four_phonon_percent_of_heat_carrying_phonons_scattering": 14, "tunnelling_percent_of_conductivity": 12}, "ground_state": {"method": "r²SCAN", "program": "dft", "energy_above_hull_meV_per_atom": 54, "magnetic_order": "none"}, "notes_on_the_results": {"notes": ["The direction of the lowest principal value lies 30° from c.", "The conductivity would be 17% higher without four-phonon scattering, and 2% lower in the relaxation-time approximation.", "Our own correction for the longest sound waves, which phono3py's mesh samples poorly, gives 12% of the conductivity.", "The grains' walls are taken to scatter every phonon. The conductivity in grains includes 0.33 W/(m K) of tunnelling, which was calculated again with the walls' scattering added to the modes' widths. The values by axis within one grain include tunnelling.", "Tunnelling isn't calculated again for the mean values without four-phonon scattering and with one isotope of each element, but is held at 0.33 W/(m K).", "By the fitted force constants, the lowest optical mode at Γ is 78 cm⁻¹, with 68% of its kinetic energy on Sr (42% on Sr1 and 26% on Sr2), 19% on N and 13% on Mo (11% on Mo2); and the lowest mode of the waves that double the cell, at q = (0, 0, 1/2), is 52 cm⁻¹, with 53% of its kinetic energy on Sr (47% on Sr1), 30% on Mo (16% on Mo1 and 14% on Mo2) and 16% on N. A mode can be low because its atoms are heavy, so these shares needn't show which atom is held most loosely.", "A separate calculation of its harmonic spectrum, by frozen waves, found no imaginary mode at its own wavevectors.", "The remaining notes are on the crystal's structure and ground state.", "Learned potentials relaxed some other structures of this formula and put them higher, and DFT didn't calculate them, so one may still be lower.", "At its size, the gap in r²SCAN is typically 20 to 40% too narrow, by our tests, and can be under half the real one."]}, "run_times": {"this_property": ["Drawing of randomly displaced supercells: 3 s on 4 vCPUs (AMD EPYC).", "r²SCAN single point, 154 runs: from 4 s (50 atoms, 2×2×2 k-mesh) to 46 s (50 atoms, 32 k-points) on 16 vCPUs, summing to 33 min.", "r²SCAN single point, 146 runs: from 19 s (30 atoms, 12 k-points) to 55 s (40 atoms, 12 k-points) on 4 vCPUs (Intel Xeon), summing to 87 min.", "r²SCAN DFPT permittivity and Born charges with their ground state (10 atoms, 180 k-points, further k-points of its own for the field's response): 22 s on 16 vCPUs (AMD EPYC).", "phono3py and FourPhonon, phonon Boltzmann transport with three-phonon scattering and randomly sampled four-phonon processes, after a fit of force constants to given forces (10 atoms, 945 three-phonon q-points): 13 min on 16 vCPUs (AMD EPYC).", "Together these used 18 vCPU-hours."]}}